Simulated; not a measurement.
{"formula": "Cr2GaC", "space_group": "P6_3/mmc", "property": "the elastic constants, and the bulk, shear and Young's moduli", "method": {"name": "small strains, starting from the crystal as relaxed in PBE+D3", "program": "our DFT code", "run_in": "PBE+D3", "as_run": ["Our DFT code strained the relaxed crystal, in PBE+D3."], "in_general": "The cell is strained slightly along each independent direction, its atoms are relaxed, and the elastic constants are read from the stresses, in the ground state's own method and magnetic order. The moduli are Hill's means for a dense polycrystal at 0 K. They say how a perfect crystal gives at first, and nothing of when it yields or breaks. Our DFT code, VASP or ABINIT gives the forces and stresses, and our own scripts fit the constants to them. Outside our DFT code they also relax the atoms, and they correct VASP's stress for its cutoff."}, "notes": ["Our DFT code strained the relaxed crystal, in PBE+D3."], "values": {"bulk_modulus_in_GPa": 186, "shear_modulus_in_GPa": 129, "Young's_modulus_in_GPa": 314}, "structure": {"cell": {"a": 2.843, "c": 12.415}, "sites": [["Cr", "4f", "1/3", "2/3", 0.5854], ["Ga", "2c", "1/3", "2/3", 0.25], ["C", "2a", 0, 0, 0]], "relaxed_in": "PBE+D3", "starting_structure": "a calculated one from the Materials Project"}, "notes_on_the_results": {"notes": ["Elastic constants in GPa (atoms relaxed under strains of about 2%, x along a and y in the plane of a and b, averaged over magnetic domains): C₁₁ = 339, C₁₂ = 80.1, C₁₃ = 122, C₃₃ = 349, C₄₄ = 142.", "A polycrystal, by Hill's mean: bulk modulus 186 GPa, shear modulus 129 GPa, Young's modulus 314 GPa, Poisson's ratio 0.22."]}, "run_times": {"this_calculation": ["Our DFT code, PBE+D3 relaxation in a fixed cell for the elastic constants, 7 runs (16 atoms, 1,430 k-points, spin-polarised): from 2.5 min to 5.3 min (both of those: 4 steps) on 16 vCPUs, summing to 23 min."]}}